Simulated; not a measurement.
{"formula": "SrAg3F6", "space_group": "Cmmm", "property": "orbital make-up of the electronic states", "method": {"name": "r²SCAN, with Löwdin's projections of the states", "program": "our DFT code", "known_error": "In our tests on 61 crystals, our DFT code and VASP agreed within 0.05 eV on a centre and 1 point on a share nine times in ten, but another choice of orbitals often changes a share by 10 to 60% of itself, and typically moves a centre by 0.1 eV, or by 0.3 for an early metal's d and 0.7 for a metal's p."}, "notes": ["Our DFT code projects the states on free atoms' orbitals, made orthogonal by Löwdin's method, and our own script averages over energy, so counts and shares are approximate.", "A shell's centre is the mean energy of the middle 80% of its filled states, over all its element's atoms, and its marks are the means around their 10% and 90% points. Its count includes its share of the bonds, so a formally empty shell has one too.", "What a shell has below the lowest energy that is counted, as in the 2s bands of N, O and F, is left out, so its count can be short.", "Energies are from the valence-band top, and states are counted down to −12 eV. A shell may have gaps between its marks, so its centre is a mean and needn't be a level. Weight in a distant band can pull a mark far out, and the centre too.", "The shares of the highest filled and the lowest empty state are means over any states that are degenerate with them. Those within 0.3 eV can differ, since a flatter band nearby can outweigh that state.", "The rest of the states lies in shells that aren't named, such as most elements' outer s, or in no orbital, as between the atoms. Most metals' empty p shells aren't projected on, so their neighbours' counts and shares take in part of that weight.", "The empty d shell of Sr is projected on for the shares, and not for the counts.", "The d shell of Sr is wide enough to take in part of the neighbours' states, so its weight in the filled states can be too high.", "The remaining notes are on the crystal's structure and ground state.", "r²SCAN can choose the wrong magnetic order, or give one to a crystal that really has none."], "caution": "The crystal's structure or ground state is in some doubt; see the notes after the results.", "values": {"filled_shells": {"Ag 4d": {"electrons_per_atom": 9.7, "centre_eV": -1.84, "lower_mark_eV": -4.8, "upper_mark_eV": -0.4}, "F 2p": {"electrons_per_atom": 5.7, "centre_eV": -3.93, "lower_mark_eV": -5.2, "upper_mark_eV": -2.0}}, "shares_within_0.3_eV_of_the_valence_band_top_percent": {"Ag 4d": 74, "F 2p": 24, "the rest": 1}, "shares_within_0.3_eV_of_the_conduction_band_bottom_percent": {"Ag 4d": 58, "F 2p": 39, "the rest": 2}, "shares_of_the_highest_filled_state_percent": {"Ag 4d": 70, "F 2p": 29, "the rest": 1}, "shares_of_the_lowest_empty_state_percent": {"Ag 4d": 59, "F 2p": 39, "the rest": 2}}, "structure": {"cell": {"a": 7.473, "b": 11.511, "c": 3.917}, "sites": [["Ag", "2a", 0, 0, 0], ["Ag", "4f", 0.25, 0.25, 0.5], ["Sr", "2b", 0.5, 0, 0], ["F", "4j", 0, 0.3724, 0.5], ["F", "8p", 0.2093, 0.1212, 0]], "relaxed_in": "r²SCAN", "starting_structure": "a calculated one from the Alexandria database"}, "ground_state": {"method": "r²SCAN", "program": "our DFT code", "energy_above_hull_meV_per_atom": 57, "magnetic_order": "antiferromagnetic"}, "notes_on_the_results": {"notes": ["The remaining notes are on the crystal's structure and ground state.", "Without a U, the gap in r²SCAN of a compound with moments on an open d shell can be several times too narrow."]}, "run_times": {"this_property": ["Our DFT code, r²SCAN single point with density of states, 2 runs (20 atoms, 100 k-points, 567-point k-mesh for the density of states, spin-polarised): 41 to 43 s each on 16 vCPUs (AMD EPYC).", "Of these, the runs added for the analysis of the shells (methods run: r²SCAN) used 11 vCPU-minutes.", "Of these, the runs added for the analysis of the band edges (methods run: r²SCAN) used 11 vCPU-minutes.", "A calculation may also rest on runs that weren't added for it."]}}